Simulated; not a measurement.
{"formula": "NiAl2", "space_group": "I4/mcm", "property": "optical response and colour of a metal", "method": {"name": "r²SCAN", "program": "dft", "known_error": "In our tests on 21 metals, its reflectance near 633 nm missed the measured one by 4 percentage points in the median, but by 19 to 28 in copper, TiN and AuAl₂, and in an earlier test by 38 in VN."}, "notes": ["The spectrum is that of independent particles, without local fields or spin–orbit coupling. The free electrons' damping isn't calculated, but taken as 0.1 eV. The transitions between bands are smeared by 0.1 eV, and their lifetimes, which would smooth peaks and dips, are left out.", "A reflectance is a flat surface's at normal incidence, and the colour is that of its mirror reflection in daylight. They and ε are means over polarisations. The film is free-standing and has that mean ε, and the sunlight is AM1.5G. The sphere is far smaller than the wavelength, and a value for a range is a mean over photon energy. The dip is the lowest clear local minimum from 390 to 750 nm, and its place is only rough.", "The lowest plasmon is taken as the first energy at which ε₁ rises through zero with an ε₂ under 2, or under 5 if that zero is sharp. The strongest peak of energy loss can lie far higher. Over 8 eV ε₁ often grazes zero, so the plasmon can be many eV wide, and another zero could have counted. Its energy hasn't been tested against measurement."], "caution": "The crystal's structure or ground state is in some doubt; see the notes after the results.", "structure": {"cell": {"a": 5.802, "c": 4.843}, "sites": [["Ni", "4a", 0, 0, 0.25], ["Al", "8h", 0.1711, 0.6711, 0]], "relaxed_in": "r²SCAN", "starting_structure": "a calculated one from the Alexandria database"}, "values": {"unscreened_plasma_energy_of_free_electrons_eV": 6.99, "least_unscreened_plasma_energy_over_polarisations_eV": 5.42, "polarisation_of_plasmon_and_onset": "across c", "lowest_plasmon_eV": 17.75, "interband_onset_eV": null, "reflectance_percent": {"450 nm": 47, "550 nm": 56, "633 nm": 71, "650 nm": 72}, "permittivity_at_633_nm": {"ε1": -10, "ε2": 13}, "dip_in_reflectance": {"wavelength_nm": 470, "reflectance_percent": 47}, "interband_ε2": {"0.5 eV": 61, "0.75 eV": 42, "1 eV": 38, "1.25 eV": 26, "1.5 eV": 18, "2 eV": 12, "3 eV": 14, "5 eV": 8.0}, "plasmonic_quality_−ε1/ε2_at_633_nm": 0.8, "colour_CIELAB": {"L*": 81, "a*": 9, "b*": 11, "C*": 14}, "sunlight_absorbed_by_an_opaque_piece_percent": 31, "daylight_through_a_10_nm_film_percent": 34, "width_of_hyperbolic_range_eV": 0.0, "absorption_of_a_small_sphere_in_water_um2_per_um3": {"400 to 700 nm": 17, "700 to 1350 nm": 3.3}, "mean_interband_ε2_from_800_to_2500_nm": 34}, "ground_state": {"method": "r²SCAN", "program": "dft", "energy_above_hull_meV_per_atom": 70, "magnetic_order": "none"}, "notes_on_the_results": {"notes": ["The free electrons' plasma energy is 6.99 eV (7.7 across c and 5.4 along c). The plasmon is given for light polarised across c, where the crystal conducts best. With the transitions between bands, the lowest plasmon lies at 17.75 eV, where that polarisation's ε₁ rises through zero and ε₂, with the free electrons' part, is 0.42.", "Up to 8 eV, the mean ε₂ of the transitions between bands has a local peak of 20 at 3.6 eV. For light polarised across c, the ε₂ of the transitions between bands is already over 1 at 0.3 eV, the lowest energy that is looked at, so no onset is given. A clear window, in which it stays under 1 just above the plasmon, is looked for only where the plasmon lies under 5 eV.", "At 633 nm, by axis, ε is −16 + 8.8i across c and 0.97 + 20i along c. Depending on the polarisation, it reflects 80% across c and 53% along c, a contrast of 27 points.", "Between 0.5 and 5 eV, a small sphere of it in water absorbs with its most prominent peak at 2.35 eV, where its cross-section for each volume is 23 μm² per μm³ and ε is −3.9 + 10i for the polarisation that absorbs most. By 5 eV that cross-section has risen further, to 59. The sphere's plasmon needs ε₁ near −3.5 and a small ε₂.", "From 2.44 eV to 3.56 eV, ε₁ is negative for one polarisation and positive for another, and that is the widest of several such stretches. But to count as hyperbolic it has to be larger in size than ε₂ in both, and no such range is 0.05 eV wide. Within that stretch it comes nearest at 3.08 eV, where ε is −5.0 + 14i across c and 13 + 14i along c.", "The remaining notes are on the crystal's structure and ground state.", "The crystal's relaxation began in space group C2/c with 6 atoms in the primitive cell, and ended within 0.03 Å of the higher symmetry of space group I4/mcm.", "Another structure of this formula, one from Alexandria in space group I4/mmm, lies 10 meV per atom below the crystal."]}, "run_times": {"this_property": ["r²SCAN single point with independent-particle optics (6 atoms, 9×9×9 k-mesh, 63 bands, k·p interpolation between the k-points): 36 s on 4 vCPUs (Intel Xeon)."]}}